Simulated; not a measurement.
{"formula": "Ca3Ni2Ga2", "space_group": "Pbcm", "property": "Bader charges", "method": {"name": "r²SCAN, with Bader's analysis of the density", "program": "our DFT code", "known_error": "In our tests on over 100 crystals, our DFT code's and VASP's mean charges of an element differed by 0.01 e in the median, and by about 0.3 e at most, in perchlorates, where our DFT code's match a calculation with all the electrons."}, "notes": ["Sites are numbered by element in the order of the structure's list, and are given only where an element's atoms differ by 0.05 e or more.", "A Bader charge is not an oxidation state: in a salt it's usually smaller, and in an alloy it also counts how the atoms share the space.", "Our own script averages the atoms' charges, and gives any maximum of the density on a bond between two like atoms of a non-metal or metalloid to those atoms.", "Electrons between the atoms, as in an electride, count as an atom's unless the density has a maximum there."], "structure": {"cell": {"a": 5.71, "b": 7.862, "c": 13.069}, "sites": [["Ca", "4d", 0.1452, 0.2348, 0.25], ["Ca", "8e", 0.3582, 0.6085, 0.5988], ["Ni", "8e", 0.1231, 0.5261, 0.0873], ["Ga", "4c", 0.1129, 0.25, 0], ["Ga", "4d", 0.3233, 0.5826, 0.25]], "relaxed_in": "r²SCAN", "starting_structure": "a calculated one from the Alexandria database"}, "values": {"mean_charges_e": {"Ca": 1.3, "Ni": -0.97, "Ga": -0.98}, "charges_of_unlike_sites_e": {"Ga1": -0.64, "Ga2": -1.32}, "mean_basin_volumes_Å3": {"Ca": 15.1, "Ni": 22.2, "Ga": 28.5}}, "ground_state": {"method": "r²SCAN", "program": "our DFT code", "energy_above_hull_meV_per_atom": 0, "magnetic_order": "none"}, "run_times": {"this_property": ["Our DFT code, r²SCAN single point with Bader charges (28 atoms, 150 k-points): 43 s on 16 vCPUs (Intel Xeon)."]}}